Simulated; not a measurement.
{"formula": "Cs3Ce3PaSe8", "space_group": "R-3m", "property": "Bader charges", "method": {"name": "r²SCAN+rVV10, with Bader's analysis of the density", "program": "our DFT code", "known_error": "In our tests on over 100 crystals, our DFT code's and VASP's mean charges of an element differed by 0.01 e in the median, and by about 0.3 e at most, in perchlorates, where our DFT code's match a calculation with all the electrons."}, "notes": ["Sites are numbered by element in the order of the structure's list, and are given only where an element's atoms differ by 0.05 e or more.", "A Bader charge is not an oxidation state: in a salt it's usually smaller, and in an alloy it also counts how the atoms share the space.", "Our own script averages the atoms' charges, and gives any maximum of the density on a bond between two like atoms of a non-metal or metalloid to those atoms.", "The values leave out spin–orbit coupling.", "The remaining notes are on the crystal's structure and ground state.", "Few compounds of Pa have been made, so a missing competing phase is likelier than usual.", "r²SCAN leaves the 4f electron of trivalent Ce at the Fermi level, which can make an insulator a metal. A partly filled 4f shell has several states in r²SCAN, and a calculation can end in one that is up to 0.1 eV per atom above the lowest.", "A partly filled 5f shell has several states in r²SCAN, and a calculation can end in one that is up to 0.1 eV per atom above the lowest, with another gap and another ranking of the magnetic orders.", "r²SCAN puts the filled 5f levels of protactinium too high and the empty ones too low, so the real gap may be much wider than r²SCAN's.", "r²SCAN+rVV10 can choose the wrong magnetic order, or give one to a crystal that really has none."], "caution": "Some of these results are doubtful; see the notes after them.", "structure": {"cell": {"a": 8.696, "c": 25.26}, "sites": [["Cs", "9d", 0.5, 0, 0.5], ["Ce", "9e", 0.5, 0, 0], ["Pa", "3a", 0, 0, 0], ["Se", "6c", 0, 0, 0.27], ["Se", "18h", 0.1608, 0.8392, 0.0619]], "relaxed_in": "r²SCAN+rVV10", "starting_structure": "a calculated one from the Alexandria database"}, "values": {"mean_charges_e": null}, "ground_state": {"method": "r²SCAN+rVV10", "program": "our DFT code", "energy_above_hull_meV_per_atom": 11, "magnetic_order": "ferrimagnetic", "kind_of_order_is_decided_in_this_method": false}, "notes_on_the_results": {"notes": ["A run for this analysis departs from the ground state's: a moment differs by 1.93 μB. So one of the two isn't converged, or they are in different states. For that reason its figures, which follow, don't count as the crystal's values.", "Bader charges, in e, as each element's mean: Cs +0.79, Ce +1.82, Pa +2.11 and Se −1.24.", "Where an element's atoms differ, their charges by site are: Se1 −1.29 and Se2 −1.23.", "The atoms' regions have mean volumes, in Å³, of: Cs 39.0, Ce 21.7, Pa 21.7 and Se 40.0. They leave out 5% of the cell, where the density is under 0.001 electrons per bohr³.", "The remaining notes are on the crystal's structure and ground state.", "The ground state's moments on protactinium are the spins alone, without the orbital moments that spin–orbit coupling brings. The real moments on protactinium, and their order, may be quite different, or they may vanish.", "The magnetic order is undecided, since the lowest states are too close to rank with confidence."]}, "run_times": {"this_property": ["Our DFT code, r²SCAN+rVV10 single point with Bader charges (15 atoms, 128 k-points, spin-polarised): 3.1 min on 16 vCPUs (Intel Xeon)."]}}